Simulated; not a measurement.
{"formula": "Sr3Ni3Si7", "space_group": "Amm2", "property": "optical response and colour of a metal", "method": {"name": "r²SCAN", "program": "dft", "known_error": "In our tests on 21 metals, its reflectance near 633 nm missed the measured one by 4 percentage points in the median, but by 19 to 28 in copper, TiN and AuAl₂, and in an earlier test by 38 in VN."}, "notes": ["The spectrum is that of independent particles, without local fields or spin–orbit coupling. The free electrons' damping isn't calculated, but taken as 0.1 eV. The transitions between bands are smeared by 0.1 eV, and their lifetimes, which would smooth peaks and dips, are left out.", "A reflectance is a flat surface's at normal incidence, and the colour is that of its mirror reflection in daylight. They and ε are means over polarisations. The film is free-standing and has that mean ε, and the sunlight is AM1.5G. The sphere is far smaller than the wavelength, and a value for a range is a mean over photon energy. The dip is the lowest clear local minimum from 390 to 750 nm, and its place is only rough.", "The lowest plasmon is taken as the first energy at which ε₁ rises through zero with an ε₂ under 2, or under 5 if that zero is sharp. The strongest peak of energy loss can lie far higher. Over 8 eV ε₁ often grazes zero, so the plasmon can be many eV wide, and another zero could have counted. Its energy hasn't been tested against measurement."], "values": {"unscreened_plasma_energy_of_free_electrons_eV": 3.87, "least_unscreened_plasma_energy_over_polarisations_eV": 2.04, "polarisation_of_plasmon_and_onset": "along b", "lowest_plasmon_eV": 15.01, "interband_onset_eV": null, "reflectance_percent": {"450 nm": 44, "550 nm": 43, "633 nm": 47, "650 nm": 48}, "permittivity_at_633_nm": {"ε1": -0.84, "ε2": 12}, "dip_in_reflectance": {"wavelength_nm": 490, "reflectance_percent": 42}, "interband_ε2": {"0.5 eV": 73, "0.75 eV": 50, "1 eV": 34, "1.25 eV": 23, "1.5 eV": 15, "2 eV": 12, "3 eV": 14, "5 eV": 8.3}, "plasmonic_quality_−ε1/ε2_at_633_nm": 0.07, "colour_CIELAB": {"L*": 72, "a*": 4, "b*": 0, "C*": 4}, "sunlight_absorbed_by_an_opaque_piece_percent": 43, "daylight_through_a_10_nm_film_percent": 36, "width_of_hyperbolic_range_eV": 0.0, "absorption_of_a_small_sphere_in_water_um2_per_um3": {"400 to 700 nm": 18, "700 to 1350 nm": 7.1}, "mean_interband_ε2_from_800_to_2500_nm": 36}, "structure": {"cell": {"a": 4.244, "b": 4.074, "c": 26.71}, "sites": [["Sr", "2a", 0, 0, 0], ["Sr", "2a", 0, 0, 0.3652], ["Sr", "2b", 0.5, 0, 0.6817], ["Ni", "2a", 0, 0, 0.132], ["Ni", "2b", 0.5, 0, 0.5467], ["Ni", "2b", 0.5, 0, 0.8145], ["Si", "2a", 0, 0, 0.2191], ["Si", "2a", 0, 0, 0.5904], ["Si", "2a", 0, 0, 0.7749], ["Si", "2b", 0.5, 0, 0.0899], ["Si", "2b", 0.5, 0, 0.2744], ["Si", "2b", 0.5, 0, 0.4581], ["Si", "2b", 0.5, 0, 0.9056]], "relaxed_in": "r²SCAN", "starting_structure": "a calculated one, made by putting other elements into a structure from the Materials Project or the Crystallography Open Database and relaxing it with the learned potential PET-OMat"}, "ground_state": {"method": "r²SCAN", "program": "dft", "energy_above_hull_meV_per_atom": 41, "magnetic_order": "none"}, "notes_on_the_results": {"notes": ["The free electrons' plasma energy is 3.87 eV (4.3 along a, 4.7 along b and 2.0 along c). The plasmon is given for light polarised along b, where the crystal conducts best. That polarisation's ε₁ first rises through zero at 2.13 eV, but with an ε₂ of 11 that is too damped to count as a plasmon. The lowest zero that is sharp, or has little loss, is the plasmon at 15.01 eV.", "Up to 8 eV, the mean ε₂ of the transitions between bands has a local peak of 14 at 2.9 eV. For light polarised along b, the ε₂ of the transitions between bands is already over 1 at 0.3 eV, the lowest energy that is looked at, so no onset is given. A clear window, in which it stays under 1 just above the plasmon, is looked for only where the plasmon lies under 5 eV.", "At 633 nm, by axis, ε is −3.0 + 13i along a, −2.2 + 12i along b and 2.7 + 12i along c. Depending on the polarisation, it reflects 52% along a, 50% along b and 41% along c, a contrast of 11 points.", "The absorption of a small sphere of it in water has no strong, clear peak between 0.5 and 5 eV, but rises to 57 μm² per μm³ by 5 eV. The sphere's plasmon needs ε₁ near −3.5 and a small ε₂.", "From 3.78 eV to 4.78 eV, ε₁ is negative for one polarisation and positive for another, and that is the widest of several such stretches. But to count as hyperbolic it has to be larger in size than ε₂ in both, and no such range is 0.05 eV wide. Within that stretch it comes nearest at 4.56 eV, where ε is 1.3 + 8.2i along a, −1.1 + 9.0i along b and −1.5 + 8.9i along c."]}, "run_times": {"this_property": ["r²SCAN single point with independent-particle optics (13 atoms, 432 k-points, 156 bands, k·p interpolation between the k-points): 86 s on 16 vCPUs (AMD EPYC)."]}}